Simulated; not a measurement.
{"formula": "LaMn7O12", "space_group": "C2/m", "property": "band gap", "method": {"name": "HSE06, without phonons or spin–orbit coupling", "program": "dft", "known_error": "In our tests on 44 magnetic insulators of 3d metals, HSE06 missed the measured gap, mostly an edge of absorption, by 0.7 eV on average, and was usually too wide."}, "notes": ["Those differ slightly, which adds to the error of any difference between the runs, and can by itself fail a check.", "The least direct gap is taken within one spin.", "HSE06's band edges were sought on its k-mesh, at points where the ground state's bands lie at or near their edges, and where its own levels pointed to a narrower gap. So a place that symmetry doesn't fix is usually taken from those bands, and is only rough.", "HSE06 can hold up moments and open a false gap in a compound that is really a metal, as many with one d electron or a mixed valence are.", "Coordinates of k are in the reciprocal axes of the conventional cell.", "The remaining notes are on the crystal's structure and ground state.", "r²SCAN+U can choose the wrong magnetic order, or give one to a crystal that really has none."], "caution": "The crystal's structure or ground state is in some doubt; see the notes after the results.", "structure": {"cell": {"a": 10.565, "b": 7.473, "c": 7.477, "beta": 134.61}, "sites": [["La", "2a", 0, 0, 0], ["Mn", "2b", 0, 0.5, 0], ["Mn", "2c", 0, 0, 0.5], ["Mn", "2d", 0, 0.5, 0.5], ["Mn", "4e", 0.25, 0.25, 0], ["Mn", "4f", 0.25, 0.25, 0.5], ["O", "4i", 0.1726, 0, 0.8651], ["O", "4i", 0.1776, 0, 0.4879], ["O", "8j", 0.0081, 0.3096, 0.8327], ["O", "8j", 0.1905, 0.3242, 0.6874]], "relaxed_in": "r²SCAN+U (U = 1.7 eV on Mn)", "starting_structure": "a calculated one from the Materials Project"}, "values": {"band_gap_eV": 0.13, "gap_type": "indirect", "valence_top_at": "near k = (0.2, 0, 0.4)", "conduction_bottom_at": "Γ", "least_direct_gap_eV": 0.73, "least_direct_gap_at": "near k = (0.42, 0, −0.49)", "sizes_of_the_largest_moments_within_atomic_spheres_μB": {"Mn": 3.46}}, "measured": ["Measured: ordered moment 3.86 μB (for Mn, the largest, on the A-site manganese, at 1.5 K, by neutron diffraction, on a powder).", "Measured: ordered moment 3.86 μB (monoclinic quadruple perovskite I2/m, for Mn, 1.5 K, neutron powder diffraction)."], "ground_state": {"method": "r²SCAN+U", "program": "dft", "energy_above_hull_meV_per_atom": 7, "band_gap_eV": 0.0, "magnetic_order": "ferromagnetic", "kind_of_order_is_decided_in_this_method": false}, "notes_on_the_results": {"notes": ["Both edges belong to the majority spin.", "The remaining notes are on the crystal's structure and ground state.", "The crystal comes out as a metal with its U, which suits insulators: a U favours moments, and an order of charges or orbitals that would open a gap can be missed."]}, "run_times": {"this_property": ["HSE06 single point with band energies, 4 runs (20 atoms, 80 k-points, spin-polarised): from 90 s (bands at 10 k-points) to 2.1 min (bands at 11 k-points) on 16 vCPUs (AMD EPYC), summing to 7.4 min.", "PBEsol+U single point, 2 runs (20 atoms, 16 k-points, spin-polarised): 6 s each on 4 vCPUs (AMD EPYC).", "PBEsol+U search for the lowest filling of the orbitals (20 atoms, 16 k-points, spin-polarised, light settings): 55 s on 4 vCPUs (AMD EPYC).", "HSE06 single point with band energies (20 atoms, 80 k-points, bands at 7 k-points, spin-polarised): 7.8 min on 16 vCPUs (AMD EPYC).", "Together these used 4.1 vCPU-hours."]}}